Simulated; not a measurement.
{"material": "amorphous SiO₂/largely crystalline HfO₂ with an oxide layer of 50% Dy and 50% La, at 3.6×10¹⁴ cations/cm²", "family": "thinner and thicker dipole layers between amorphous silica and largely crystalline hafnia", "design": {"dopant": "La", "codopant": "Dy", "share": 50, "cations": 4}, "added_cations_1e14_per_cm2": {"Dy": 1.81, "La": 1.81}, "method": "Learned potentials made this structure. NEP89 quenched the two films, and PET-MAD relaxed them, and then, with every mass set to 25 u, melted the middle of the stack at 5000 K, held it at 3200 K for 4.5 ps, cooled it to 1400 K in 9 ps and then to 100 K, and relaxed it. r²SCAN in our DFT code at 500 eV (PAW, Γ point, dipole correction) then relaxed it for up to 12 steps, towards 0.12 eV/Å. Atoms tagged 0 stayed where the potentials put them, and those tagged 2 moved as one body. The undoped stacks' and crystalline oxides' values were calculated beforehand in our DFT code, with the same PAW files. A threshold shift is the vacuum step of a blank, which is the same stack with a layer of HfO₂, less this stack's. The learned potential is poor for open 4f shells, so it melted Y in place of Dy, and only the DFT relaxation tells the two apart. There Dy is trivalent, with its 4f electrons held in the core, so their levels are left out of the gap. The blank's layer has as many cations as this one. What HSE06 adds to the blank is taken from a blank with eight. No cell was tested for whether bonds still join the silica to the hafnia.", "check_against_measurements": "At this dose the method failed its check. With La, Al and Y, mean shifts from the blank were 0.165 V off, where predicting no shift gives 0.166, though the three came out in the measured order. From the stack with no layer, which wasn't the check's zero, they were 0.05 V off. The measured values were interpolated or scaled from other doses, and the other elements and quantities are unchecked at this one. Measured with Dy alone, in other stacks: about −0.25 V from a 1 nm cap, of which an unknown share reached the interface (Van Elshocht et al., Journal of Vacuum Science and Technology B 27, 209, 2009). Measured with La alone, in other stacks: −55 mV for each 10¹⁴/cm² (Suarez-Segovia et al., IEEE Electron Device Letters), and −0.35 V from a cap of unknown dose (Sato et al., VLSI Symposium 2008).", "limits": "There is no silicon channel, gate metal or fixed charge, and the layer was put at the interface by hand. The potentials have no explicit long-range electrostatics. PET-MAD's energies favour large dipoles more than r²SCAN's do, so it probably exaggerates differences between layers. The slab's free faces can set its gap. The melt's height is fixed by an assumed volume for each oxide, which the added thickness mostly repeats.", "note": "This is one small glass. Its step scatters from glass to glass by 0.6 to 1.2 V, depending on the layer, so only the mean of many is a prediction. A state's shares are as our DFT code divides it among the atoms, and another division would give other shares.", "caution": "Some of these results are doubtful; see the notes after them.", "zero_of_the_shifts": "The blank only adds HfO₂ to HfO₂, which should shift nothing, yet its vacuum step lies 0.21 ± 0.05 V from that of the stack with no layer, for an unknown cause. So the zero of these shifts is unsure by about that much, and those from the blank were mostly more negative than the measured ones.", "threshold_shift_of_all_cells_V": {"mean": -0.312, "standard_error": 0.072, "cells": 128, "mean_from_the_stack_with_no_layer": -0.099}, "r2SCAN": {"vacuum_step_hafnia_less_silica_eV": -1.247, "slab_gap_eV": 4.251, "highest_filled_state_shares": {"O": 0.95, "Si": 0.02, "Hf": 0.01, "La": 0.02, "Dy": 0.0}, "lowest_empty_state_shares": {"O": 0.4, "Si": 0.0, "Hf": 0.6, "La": 0.0, "Dy": 0.0}, "threshold_shift_V": -0.128, "largest_force_left_eV_per_angstrom": 0.088, "dopants": {"Dy": {"effective_coordination_number": 4.18, "oxygen_bond_angstrom": 2.19, "share_of_its_oxygens_on_Si": 0.62, "share_of_its_oxygens_on_Hf": 0.38}, "La": {"effective_coordination_number": 5.14, "oxygen_bond_angstrom": 2.431, "share_of_its_oxygens_on_Si": 0.5, "share_of_its_oxygens_on_Hf": 0.5}}, "Si_O_Si_bridges": 42, "oxygens_on_one_Si": 12, "O_O_bonds": 0}, "structure_from_the_learned_potentials": {"cell_angstrom": [10.5, 10.5, 28.0], "elements": "O O O O Si O O Si O O O Si O O Si O O Si O O O O O O O O O O Si O Si O Si O O Si O Si O O O O Si O Si O O Si O O Si Si Si O O Si O O O O O Si Si O Si Si O Si Si Si O O O O O O O O O O Hf Hf Hf Hf Hf O Hf O O Hf Hf O O O O O O O O Hf O O O Hf Hf O Hf O O Hf Hf O Hf O O Hf O O O O O O Hf O O Hf Hf Hf O O Hf Hf Hf O Hf O O O O O O O O O La O La O Dy O Dy O O O", "tags": "0100001010110000100011001011011001110111011010101010100011111110001101102121212122212111221212222211221212211112222121111221121121112222111112211111111111", "positions_angstrom": [[1.927, 1.31, 7.737], [8.906, 9.75, 9.946], [3.949, 4.829, 5.965], [0.362, 1.265, 5.616], [1.901, 1.433, 6.104], [4.692, 8.739, 5.481], [4.223, 6.042, 16.897], [2.369, 4.428, 6.095], [0.85, 1.284, 12.54], [0.579, 6.617, 7.539], [0.821, 6.14, 11.877], [4.347, 7.026, 15.53], [9.398, 4.539, 7.316], [5.057, 4.369, 8.166], [8.849, 8.543, 6.161], [2.846, 0.21, 5.589], [1.675, 8.619, 12.067], [0.757, 1.27, 8.853], [10.086, 7.746, 5.44], [2.122, 8.178, 5.96], [9.081, 1.608, 11.155], [8.758, 5.334, 11.462], [7.41, 8.107, 5.528], [7.438, 3.297, 8.542], [5.594, 2.933, 10.533], [5.612, 6.641, 6.775], [5.533, 8.416, 9.996], [4.398, 10.425, 9.817], [5.364, 5.053, 6.735], [4.877, 3.93, 12.9], [5.059, 2.558, 12.043], [6.166, 9.104, 7.599], [8.04, 3.655, 7.065], [2.924, 7.367, 14.962], [0.095, 5.003, 9.632], [9.08, 8.254, 9.355], [9.86, 1.13, 8.048], [0.078, 2.192, 11.438], [0.753, 2.456, 9.968], [0.076, 3.682, 12.067], [2.357, 2.89, 5.542], [6.744, 0.388, 10.498], [7.463, 6.247, 11.054], [6.804, 4.389, 6.254], [4.757, 4.422, 14.434], [1.598, 4.3, 7.551], [7.959, 10.167, 12.542], [5.981, 8.136, 6.292], [5.345, 9.739, 12.422], [1.528, 5.65, 5.341], [6.526, 0.094, 13.209], [9.491, 1.085, 6.461], [6.141, 3.948, 9.374], [8.904, 10.156, 6.01], [3.611, 9.394, 7.787], [0.962, 7.053, 6.022], [3.793, 1.62, 11.984], [10.474, 7.806, 10.064], [7.943, 7.304, 9.929], [1.111, 0.003, 9.765], [6.47, 5.289, 10.196], [8.277, 0.23, 11.025], [5.555, 9.846, 10.828], [8.875, 8.168, 7.735], [4.966, 9.235, 8.678], [0.256, 5.11, 8.054], [6.936, 6.894, 12.407], [10.31, 5.046, 11.219], [3.306, 9.262, 6.188], [0.392, 7.759, 11.646], [6.638, 10.368, 14.783], [8.444, 2.309, 6.241], [2.601, 6.622, 22.597], [2.269, 2.727, 18.107], [2.597, 1.373, 22.6], [9.776, 8.109, 18.41], [6.098, 9.062, 22.656], [0.683, 3.519, 16.066], [4.346, 1.412, 20.646], [9.566, 0.248, 18.981], [9.599, 5.251, 21.126], [4.349, 2.666, 22.23], [0.85, 7.914, 22.228], [9.6, 4.614, 16.893], [7.848, 7.915, 22.227], [5.905, 3.628, 15.322], [0.938, 6.935, 18.605], [0.416, 0.593, 16.642], [7.848, 1.415, 20.645], [0.849, 2.664, 22.228], [0.898, 1.385, 18.494], [2.599, 9.063, 22.659], [9.416, 5.592, 15.124], [0.85, 4.136, 20.84], [0.845, 1.414, 20.644], [2.599, 3.814, 22.657], [9.598, 6.619, 22.598], [7.846, 6.665, 20.643], [9.838, 2.826, 18.448], [7.065, 1.877, 15.401], [6.097, 6.622, 22.598], [9.599, 3.81, 22.651], [10.065, 8.559, 15.476], [2.601, 0.001, 21.131], [9.506, 9.573, 17.028], [6.098, 1.373, 22.6], [6.099, 5.251, 21.127], [6.302, 2.792, 18.81], [9.548, 5.583, 18.829], [7.793, 7.054, 18.482], [4.371, 1.704, 18.48], [7.848, 9.388, 20.84], [6.099, 0.002, 21.13], [9.599, 9.059, 22.651], [6.099, 3.813, 22.654], [8.108, 1.825, 18.59], [4.347, 6.663, 20.641], [7.757, 8.499, 16.9], [2.604, 5.491, 18.971], [0.971, 5.858, 16.922], [5.148, 8.333, 15.993], [4.348, 4.136, 20.84], [4.348, 7.913, 22.228], [8.766, 1.961, 14.547], [7.888, 3.191, 16.873], [7.849, 2.666, 22.228], [6.098, 9.714, 17.157], [6.18, 4.307, 17.461], [4.349, 9.386, 20.841], [2.678, 0.41, 19.002], [2.529, 4.36, 16.986], [4.208, 7.063, 18.658], [9.6, 0.001, 21.128], [0.853, 9.387, 20.841], [2.599, 5.251, 21.128], [7.848, 4.138, 20.839], [5.98, 0.211, 18.992], [5.11, 0.986, 16.728], [6.082, 5.608, 19.024], [5.932, 8.124, 18.577], [2.545, 8.08, 18.428], [9.599, 1.369, 22.6], [0.848, 6.662, 20.643], [7.64, 5.778, 16.982], [0.849, 6.854, 14.492], [7.851, 0.571, 16.957], [7.966, 7.313, 14.374], [6.21, 1.715, 13.047], [0.314, 1.84, 14.776], [3.274, 4.235, 15.065], [2.412, 0.029, 11.382], [5.224, 6.012, 14.563], [9.746, 7.862, 12.79], [4.351, 3.568, 17.542]]}, "structure_after_r2SCAN": {"cell_angstrom": [10.5, 10.5, 28.0], "elements": "O O O O Si O O Si O O O Si O O Si O O Si O O O O O O O O O O Si O Si O Si O O Si O Si O O O O Si O Si O O Si O O Si Si Si O O Si O O O O O Si Si O Si Si O Si Si Si O O O O O O O O O O Hf Hf Hf Hf Hf O Hf O O Hf Hf O O O O O O O O Hf O O O Hf Hf O Hf O O Hf Hf O Hf O O Hf O O O O O O Hf O O Hf Hf Hf O O Hf Hf Hf O Hf O O O O O O O O O La O La O Dy O Dy O O O", "tags": "0100001010110000100011001011011001110111011010101010100011111110001101102121212122212111221212222211221212211112222121111221121121112222111112211111111111", "positions_angstrom": [[1.927, 1.31, 7.737], [8.94, 9.703, 9.966], [3.949, 4.829, 5.965], [0.362, 1.265, 5.616], [1.901, 1.433, 6.104], [4.692, 8.739, 5.481], [4.392, 6.57, 16.552], [2.369, 4.428, 6.095], [0.919, 1.343, 12.437], [0.579, 6.617, 7.539], [0.837, 6.214, 11.806], [4.534, 7.533, 15.172], [9.398, 4.539, 7.316], [5.057, 4.369, 8.166], [8.849, 8.543, 6.161], [2.846, 0.21, 5.589], [1.836, 8.609, 11.919], [0.757, 1.27, 8.853], [10.086, 7.746, 5.44], [2.122, 8.178, 5.96], [9.136, 1.648, 11.043], [8.768, 5.326, 11.536], [7.41, 8.107, 5.528], [7.438, 3.297, 8.542], [5.528, 2.92, 10.413], [5.612, 6.641, 6.775], [5.584, 8.442, 9.999], [4.423, 10.439, 9.816], [5.364, 5.053, 6.735], [4.886, 4.196, 12.647], [5.025, 2.736, 11.948], [6.166, 9.104, 7.599], [8.04, 3.655, 7.065], [3.13, 8.048, 14.694], [0.051, 5.025, 9.631], [9.146, 8.238, 9.32], [9.86, 1.13, 8.048], [0.123, 2.236, 11.348], [0.787, 2.522, 9.889], [0.148, 3.711, 12.042], [2.357, 2.89, 5.542], [6.805, 0.416, 10.411], [7.516, 6.254, 11.024], [6.804, 4.389, 6.254], [4.827, 4.847, 14.127], [1.598, 4.3, 7.551], [7.981, 10.316, 12.509], [5.981, 8.136, 6.292], [5.399, 9.933, 12.401], [1.528, 5.65, 5.341], [6.561, 0.368, 13.116], [9.491, 1.085, 6.461], [6.149, 3.964, 9.346], [8.904, 10.156, 6.01], [3.611, 9.394, 7.787], [0.962, 7.053, 6.022], [3.776, 1.783, 12.042], [10.619, 7.849, 9.878], [8.077, 7.193, 9.842], [1.121, 0.051, 9.817], [6.504, 5.269, 10.216], [8.332, 0.266, 10.963], [5.623, 9.888, 10.799], [8.875, 8.168, 7.735], [4.966, 9.235, 8.678], [0.256, 5.11, 8.054], [7.006, 7.08, 12.273], [10.317, 5.091, 11.228], [3.306, 9.262, 6.188], [0.506, 7.834, 11.452], [6.762, 10.835, 14.686], [8.444, 2.309, 6.241], [2.774, 7.214, 22.26], [2.449, 3.349, 17.95], [2.77, 1.965, 22.263], [9.988, 8.696, 18.101], [6.272, 9.654, 22.319], [0.865, 4.027, 15.858], [4.519, 2.004, 20.309], [9.746, 0.832, 18.651], [9.773, 5.843, 20.789], [4.522, 3.257, 21.893], [1.023, 8.506, 21.891], [9.773, 5.138, 16.626], [8.021, 8.507, 21.89], [6.041, 4.132, 14.996], [1.129, 7.532, 18.28], [0.59, 1.164, 16.317], [8.021, 2.007, 20.308], [1.022, 3.256, 21.892], [1.06, 1.982, 18.163], [2.773, 9.654, 22.322], [9.612, 6.04, 14.841], [1.024, 4.728, 20.503], [1.018, 2.005, 20.307], [2.773, 4.406, 22.32], [9.771, 7.211, 22.261], [8.019, 7.256, 20.306], [9.974, 3.402, 18.144], [7.258, 2.406, 15.074], [6.27, 7.213, 22.261], [9.772, 4.402, 22.314], [10.228, 9.075, 15.197], [2.775, 0.593, 20.794], [9.684, 10.144, 16.718], [6.272, 1.964, 22.263], [6.272, 5.843, 20.79], [6.46, 3.384, 18.476], [9.694, 6.172, 18.506], [7.956, 7.621, 18.154], [4.52, 2.268, 18.16], [8.022, 9.98, 20.503], [6.272, 0.593, 20.793], [9.773, 9.651, 22.314], [6.273, 4.405, 22.318], [8.241, 2.385, 18.267], [4.52, 7.254, 20.304], [7.952, 9.084, 16.661], [2.787, 6.077, 18.648], [1.139, 6.409, 16.627], [5.526, 8.725, 15.57], [4.522, 4.727, 20.504], [4.522, 8.505, 21.891], [8.944, 2.427, 14.229], [8.047, 3.757, 16.536], [8.023, 3.257, 21.892], [6.253, 10.26, 16.816], [6.328, 4.866, 17.118], [4.522, 9.978, 20.504], [2.828, 0.978, 18.664], [2.681, 4.9, 16.722], [4.385, 7.606, 18.317], [9.774, 0.592, 20.791], [1.026, 9.979, 20.504], [2.773, 5.842, 20.791], [8.022, 4.729, 20.502], [6.206, 0.806, 18.662], [5.174, 1.481, 16.434], [6.248, 6.183, 18.68], [6.062, 8.701, 18.236], [2.74, 8.645, 18.056], [9.772, 1.96, 22.264], [1.021, 7.254, 20.306], [7.781, 6.368, 16.632], [1.054, 7.396, 14.283], [8.014, 1.146, 16.64], [8.08, 7.687, 14.177], [6.273, 1.983, 12.88], [0.516, 2.397, 14.476], [3.352, 4.702, 14.781], [2.5, 0.105, 11.385], [5.241, 6.44, 14.164], [9.837, 8.116, 12.525], [4.512, 4.098, 17.183]]}, "notes_on_the_results": {"known_limit": "Where our DFT code holds a lanthanide's 4f shell in the core, it uses pslibrary's PAW files with an added f projector. That projector was set by agreement with VASP, so a repeat in VASP isn't wholly independent. "}, "run_times": ["melt and quench of 2 cells with the learned potential PET-MAD, 64 runs (154 atoms): 1,974 to 5,751 s each on 4 vCPUs (AMD EPYC, Intel Xeon).", "r²SCAN relaxation in our DFT code, 128 runs (154 atoms): 101 to 719 s each on 16 vCPUs (AMD EPYC, Intel Xeon).", "HSE06 single point in our DFT code, 4 runs (154 atoms): 476 to 935 s each on 16 vCPUs (AMD EPYC, Intel Xeon)."]}